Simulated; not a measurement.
{"formula": "La2Ir4As3P", "space_group": "P-4m2", "property": "relaxed structure and formation energy", "method": {"name": "r²SCAN", "program": "our DFT code", "known_error": "On compounds other than oxides and halides in our tests, it missed measured formation enthalpies by 0.06 eV per atom and volumes by 1.6% on average. Its competing phases and elements may have used any of our builds. Put on one zero, their energies agreed within 0.13 meV per atom in nine of ten, but about one magnetic run in fifty ended in another state."}, "notes": ["A learned potential took the relaxation's first steps, and DFT finished it. No distortion of lower symmetry was looked for, except any that an order of spins or orbitals brings, so the crystal may be unstable against one.", "The values with spin–orbit coupling rest on a further run, with no atom moved. All the others leave it out. In our tests on six compounds, our DFT code and VASP differed by 0.01 eV per atom on average in the coupling's effect on the formation energy.", "The hull is built from a list of measured and predicted phases of these elements, in the same method. Most of those were relaxed by a learned potential and then loosely by DFT, which in a few left the potential's cell as it was.", "In our tests the cohesive energies of 22 transition metals missed by 0.4 eV per atom on average, and a compound carries its elements' errors in proportion.", "The states at the Fermi level are averaged over about 0.1 eV.", "A label such as Ir1 counts that element's sites, in the structure's order.", "Our list of phases has no other structure of this formula, so none was compared."], "structure": {"cell": {"a": 4.295, "c": 9.916}, "sites": [["La", "2g", 0, 0.5, 0.2586], ["Ir", "1a", 0, 0, 0], ["Ir", "1b", 0.5, 0.5, 0], ["Ir", "2g", 0, 0.5, 0.6085], ["As", "1c", 0.5, 0.5, 0.5], ["As", "2g", 0, 0.5, 0.8596], ["P", "1d", 0, 0, 0.5]], "relaxed_in": "r²SCAN", "before_relaxation": {"source": "a calculated one from the Alexandria database", "space_group": "P-4m2", "cell": {"a": 4.322, "c": 9.948}, "sites": [["La", "2g", 0, 0.5, 0.2592], ["Ir", "1a", 0, 0, 0], ["Ir", "1b", 0.5, 0.5, 0], ["Ir", "2g", 0, 0.5, 0.6092], ["As", "1c", 0.5, 0.5, 0.5], ["As", "2g", 0, 0.5, 0.8591], ["P", "1d", 0, 0, 0.5]]}}, "values": {"formation_energy_eV_per_atom": -0.957, "energy_above_hull_meV_per_atom": 15, "cohesive_energy_eV_per_atom": 5.79, "band_gap_eV": 0.0, "states_at_fermi_level_per_eV_per_atom": 0.4, "unenhanced_sommerfeld_coefficient_mJ_per_K2_per_mol_of_atoms": 0.95, "density_g_per_cm3": 11.82, "volume_Å3_per_atom": 18.3, "magnetic_order": "none", "formation_energy_with_spin_orbit_eV_per_atom": -0.943, "band_gap_with_spin_orbit_eV": 0.0, "states_at_fermi_level_with_spin_orbit_per_eV_per_atom": 0.45, "dimensions_of_bonding": 3, "is_polar": false, "nearest_neighbours_Å": {"Ir–As": 2.4, "Ir–P": 2.4, "La–As": 3.22}, "neighbours": {"La": "6 As (2 at 3.22 and 4 at 3.26 Å), 2 P at 3.22 Å and 9 Ir (4 at 3.31, 4 at 3.34 and 1 at 3.47 Å) [1 more As at 3.96 Å]", "Ir1 and Ir2": "4 As at 2.56 Å, 4 Ir at 3.04 Å and 4 La at 3.34 Å [IrAs₄ tetrahedron, angles 107 to 114°]", "Ir3": "3 As (2 at 2.40 and 1 at 2.49 Å), 2 P at 2.40 Å and 5 La (4 at 3.31 and 1 at 3.47 Å) [distorted IrAs₃P₂ square pyramid]", "As1": "4 Ir at 2.40 Å and 4 La at 3.22 Å", "As2": "5 Ir (1 at 2.49 and 4 at 2.56 Å) and 4 La at 3.26 Å", "P": "4 Ir at 2.40 Å and 4 La at 3.22 Å"}, "lowest_mixture_of_other_formulas": [{"formula": "LaIr2P", "space_group": "P6_222", "share_of_atoms": 0.4, "formation_energy_eV_per_atom": -1.095, "structure_is_from": "our own calculations"}, {"formula": "IrAs2", "space_group": "P2_1/c", "share_of_atoms": 0.3, "formation_energy_eV_per_atom": -0.555, "structure_is_from": "the Materials Project"}, {"formula": "LaAs", "space_group": "Fm-3m", "share_of_atoms": 0.2, "formation_energy_eV_per_atom": -1.838, "structure_is_from": "the Materials Project"}, {"formula": "Ir", "share_of_atoms": 0.1}], "energy_above_that_mixture_meV_per_atom": 15}, "notes_on_the_results": {"notes": ["Through its 6 As and 2 P, La shares faces with 4 La and 5 Ir, edges with 4 La and 4 Ir, and corners with 4 La and 12 Ir. Through their 4 As, Ir1 and Ir2 each share edges with 4 La and 4 Ir, and corners with 8 La and 8 Ir (Ir–As–Ir 114 to 123°). Through its 3 As and 2 P, Ir3 shares faces with 5 La, edges with 4 Ir, and corners with 4 La and 8 Ir (Ir–As/P–Ir 123 to 127°).", "The formation energy is relative to double hcp La, fcc Ir, black As (not its usual form) and black P (measured enthalpies usually start from red P or else from white P, which lies higher).", "No lower state came from starting with parallel or opposed spins."]}, "run_times": {"relaxation_and_ground_state": ["The learned potential PET-MAD, first guess at the structure, which DFT may not use (10 atoms): 11 s on 4 vCPUs (Intel Xeon).", "Our DFT code, r²SCAN single point, 9 runs (10 atoms): from 7 s (196 k-points, light settings) to 29 s (192 k-points, spin-polarised, light settings) on 4 vCPUs (AMD EPYC), summing to 2.3 min.", "Our DFT code, r²SCAN single point, 3 runs (20 atoms, spin-polarised, light settings): from 21 s (96 k-points) to 42 s (128 k-points) on 16 vCPUs (AMD EPYC), summing to 86 s.", "Our DFT code, r²SCAN relaxation, 2 runs (10 atoms, 5 steps): 12 s (216 k-points) and 19 s (486 k-points) on 16 vCPUs (AMD EPYC).", "Our DFT code, r²SCAN single point with band energies (10 atoms, 256 k-points, bands at 126 k-points): 14 s on 16 vCPUs (AMD EPYC).", "Our DFT code, r²SCAN single point with density of states (10 atoms, 147 k-points, 1,176-point k-mesh for the density of states): 37 s on 4 vCPUs (AMD EPYC).", "Our DFT code, r²SCAN+SOC single point with density of states (10 atoms, 147 k-points, 1,176-point k-mesh for the density of states): 38 s on 16 vCPUs (AMD EPYC).", "Together these used 58 vCPU-minutes."]}}